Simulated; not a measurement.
{"formula": "Y5Ga2B8", "space_group": "P4/mbm", "property": "electric field gradients and quadrupole couplings", "method": {"name": "r²SCAN", "program": "dft", "known_error": "In our tests on 74 crystals, 83 quadrupole couplings of various elements lay typically 10% from the measured ones, and within 25% four times in five, though small ones can be far off."}, "notes": ["The gradients are for atoms at rest. Vzz is the tensor's principal value of largest size. A coupling is the size of eQVzz/h, for the isotope's tabulated quadrupole moment Q (Stone, IAEA, INDC(NDS)-0833, 2021). A site's number counts its element's sites in the structure's order."], "caution": "Some of these results are doubtful; see the notes after them.", "structure": {"cell": {"a": 7.255, "c": 8.242}, "sites": [["Y", "2a", 0, 0, 0], ["Y", "8k", 0.182, 0.682, 0.281], ["Ga", "4g", 0.3836, 0.8836, 0], ["B", "4e", 0, 0, 0.3404], ["B", "4h", 0.4086, 0.9086, 0.5], ["B", "8j", 0.0401, 0.1713, 0.5]], "relaxed_in": "r²SCAN", "starting_structure": "a guess, made by putting other elements into another crystal's structure, and relaxing or resizing it with learned potentials"}, "values": {"sites": {"Y1": {"Vzz_1e21_V_per_m2": -9.0, "asymmetry": 0.0}, "Y2": {"Vzz_1e21_V_per_m2": 2.86, "asymmetry": 0.82}, "Ga": {"Vzz_1e21_V_per_m2": -3.55, "asymmetry": 0.99, "isotope": "69Ga", "quadrupole_coupling_size_MHz": 14.7, "highest_NQR_line_MHz": 8.45}, "B1": {"Vzz_1e21_V_per_m2": -0.43, "asymmetry": 0.0, "isotope": "11B", "quadrupole_coupling_size_MHz": 0.425, "highest_NQR_line_MHz": 0.212}, "B2": {"Vzz_1e21_V_per_m2": 0.68, "asymmetry": 0.7, "isotope": "11B", "quadrupole_coupling_size_MHz": 0.669, "highest_NQR_line_MHz": 0.361}, "B3": {"Vzz_1e21_V_per_m2": -0.57, "asymmetry": 0.01, "isotope": "11B", "quadrupole_coupling_size_MHz": 0.562, "highest_NQR_line_MHz": 0.281}}}, "ground_state": {"method": "r²SCAN", "program": "dft", "energy_above_hull_meV_per_atom": 8, "magnetic_order": "none"}, "notes_on_the_results": {"notes": ["By Löwdin's projections, Ga's p orbital along the axis of Vzz holds 0.83 electrons, and the two across it 0.84 each on average. These counts move charge from anions to cations, so they compare only between sites with like neighbours, and to about 0.03 electron. In our tests an imbalance of under 0.2 electron followed the gradient poorly.", "At Y1, Y2, B1, B2 and B3, a coarser mesh of k-points may change the gradient by up to a quarter, or by 0.04 × 10²¹ V/m² where it is small.", "Where the asymmetry is near 1, Vzz's sign and axis say little."]}, "run_times": {"this_property": ["r²SCAN single point with electric field gradients, 2 runs (30 atoms): 12 s (250 k-points) and 12 s (128 k-points) on 16 vCPUs (AMD EPYC).", "r²SCAN single point (30 atoms, 200 k-points): 17 s on 16 vCPUs (AMD EPYC).", "Together these used 11 vCPU-minutes."]}}